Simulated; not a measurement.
{"property": "adsorption energy", "adsorbate": "GeH4", "adsorbate_name": "germane", "adsorbate_formula": "H4Ge", "surface": "bare C54-TiSi₂(001)", "series": ["Adsorption of the hydrides of Ge, As, Se and Br on bare C54-TiSi₂(001), changing the element", "Adsorption of the compounds MH4 on bare C54-TiSi₂(001), changing the central atom M", "Adsorption of GeH4 on bare silicides and aluminides, changing the compound"], "definition": "The energy of the slab with one adsorbate, less those of the relaxed clean slab and the free adsorbate, so that a negative one means binding. It has no zero-point, thermal or spin–orbit term.", "method": "Plane-wave PAW DFT, with a dipole correction and Gaussian smearing of 0.2 eV, extrapolated to none. r²SCAN+rVV10 relaxed the slabs at a cutoff of 570 eV with a shifted 2×2 mesh, and their energies are single points with a Γ-centred 3×3 mesh. rev-vdW-DF2, vdW-DF2, optB88-vdW and RPBE each relaxed the lowest structure and its references again, with no search of its own (so a looser form may be lower in it) and with the slab scaled to its own lattice, at 510 eV (570 for vdW-DF2 and optB88-vdW). The free adsorbate is in a box, at Γ with 0.01 eV of smearing. The DFT code's cutoffs are the middle of a smooth edge, and its single points have its search for lower electronic states. The slab's runs have no spin.", "slab": "The slab was cut from the bulk crystal, with 4 atomic layers. The lowest 2 are held at the bulk's places. Its cell has 32 Ti and 64 Si, and one adsorbate on one side, which is 0.64 per nm².", "search": "The learned potential PET-MAD with D3 and another learned potential proposed poses from 208 starts and 48 further moves. DFT took a few steps in 13 trials, and went on to relax 7. The search was for the whole molecule, and didn't look for its reactions, whose products may lie much lower. Starts were put in contact, so a barrier may lie between the gas and a structure here.", "known_errors": "This sort of face wasn't checked against measurements. On others r²SCAN+rVV10 mostly bound small adsorbates too strongly, with mean errors of 23% for atoms, radicals and CO on bare metals, 31% for other molecules there and 41% on bare conducting compounds. Against the RPA on its own structures, on Cu, Ru, Mo and TiN, r²SCAN+rVV10 bound molecules more strongly by 0.42 eV on average (44%, in 38 cases), and atoms and radicals by 0.45 eV (12%, in 17). rev-vdW-DF2 did so by 21% and 13%. In 70 random cases, two searches that were at least as thorough as this one differed by over 0.05 eV in five (by up to 1.2 eV, or about 50%), and in a sixth only one of them found a minimum with the molecule whole. So a lower structure is missed in a few per cent or more. In 25 cases, 1.3 to 2 times the area moved the energy by 0.02 eV on average (1%), and 0.19 at most. On ten metallic faces two more held layers moved CO's and O's energies by 0.06 eV on average (2%), and by 0.13 at most.", "notes": ["This four-layer slab takes a slight (2×1) distortion, which is calculated and not a measured one.", "The energies here count from a higher, metastable form."], "doubts": ["Some of these results are doubtful; see the notes after them."], "adsorption_energy_eV": {"r²SCAN+rVV10": -0.58, "rev-vdW-DF2": -0.52, "vdW-DF2": null, "optB88-vdW": null, "RPBE": 0.11}, "why_null": {"vdW-DF2": "The slab doesn't keep its form in that functional, where atoms of the clean one moved by up to 1.1 Å.", "optB88-vdW": "The slab doesn't keep its form in that functional, where atoms of the clean one moved by up to 1.0 Å."}, "agreement": "The functionals disagree on the sign, which is negative only in r²SCAN+rVV10 and rev-vdW-DF2. They span 0.69 eV, or 119% of r²SCAN+rVV10's value.", "lower_product_from_another_start": {"about": "So in r²SCAN+rVV10 the whole adsorbate is at best metastable. The barrier to this wasn't calculated and may be high, and other products may lie lower.", "binding": "It is split into GeH3 (bonded to the surface's Si and Ti) and H (bonded to the surface's Si and Ti). Within the adsorbate 1 Ge–H bond opened.", "energy_from_the_same_zero_eV": {"r²SCAN+rVV10": -1.32, "rev-vdW-DF2": -1.28, "vdW-DF2": null, "optB88-vdW": null, "RPBE": -0.68}, "why_null": {"vdW-DF2": "The slab doesn't keep its form in that functional, where atoms of the clean one moved by up to 1.1 Å.", "optB88-vdW": "The slab doesn't keep its form in that functional, where atoms of the clean one moved by up to 1.0 Å."}}, "in_r²SCAN+rVV10": {"geometry": {"about": "A bond here is a distance within 0.4 Å of the sum of two covalent radii, or 0.3 Å with H.", "binding": "2 of its H are each bonded to 1 Ti of the surface; its Ge is bonded to 2 Si and 2 Ti of the surface.", "bonds_to_the_surface": {"adsorbate H (which had bonds to 1 Ge) to surface Ti": {"ang": [1.88, 1.88], "bond_index_ICOBI": [0.32, 0.32]}, "adsorbate Ge (which had bonds to 4 H) to surface Ti": {"ang": [2.99, 2.99], "bond_index_ICOBI": [0.17, 0.17]}, "adsorbate Ge (which had bonds to 4 H) to surface Si": {"ang": [2.68, 2.68], "bond_index_ICOBI": [0.38, 0.37]}}, "height_of_its_lowest_Ge_over_the_outermost_Si_and_Ti_ang": 2.07, "its_most_changed_bonds_free_and_adsorbed_ang": {"Ge–H": [[1.519, 1.796], [1.519, 1.795], [1.519, 1.544], [1.52, 1.544]]}, "largest_move_in_the_slab_but_for_H_ang": {"Si": 0.26}, "shortest_distance_to_its_periodic_images_ang": 9.5}, "parts_of_the_energy_eV": {"straining_the_slab": 0.31, "straining_the_adsorbate": 2.33, "joining_the_two_in_those_shapes": -3.22}, "rVV10's_term_within_the_whole_eV": -0.24, "bader_charges_e": {"net_on_the_adsorbate's_atoms": -0.62, "at_its_closest_bonds_before_and_after": {"adsorbate H (which had bonds to 1 Ge)": [-0.33, -0.49], "surface Ti": [1.23, 1.32], "adsorbate Ge (which had bonds to 4 H)": [1.32, 1.01], "surface Si": [-0.58, -0.55]}}, "dipole_of_the_free_adsorbate_debye": 0.0, "work_function_clean_and_covered_eV": [3.84, 4.04], "d_band_centre_of_the_clean_site_from_the_fermi_level_eV": {"Ti": 0.96}, "vibrations": {"about": "Harmonic and unscaled. The slab is fixed but for atoms bonded to the adsorbate (unless 6.5 or more times as heavy as their partner), so some modes are partly the slab's. The zero-point change is with all of it fixed. The adsorbed list has only modes with over 12% of their kinetic energy on the adsorbate, so it may lack the Ge–Ti and Ge–Si stretching against the surface, in which mostly the slab's lighter atom moves. Modes against the surface are rough, and those under 100 cm⁻¹ aren't listed.", "free_per_cm": [2177, 2176, 2176, 2163, 942, 941, 822, 820, 820], "adsorbed_per_cm": [2020, 1997, 1404, 1314, 1063, 901, 844, 757, 624, 575, 436, 426, 237, 118], "change_of_zero_point_energy_on_adsorption_eV": -0.03}, "other_relaxed_structures": [{"binding": "1 of its H is bonded to 1 Ti of the surface.", "closest_bonds": ["adsorbate H (which had bonds to 1 Ge) to surface Ti, 2.02 Å"], "energy_from_the_same_zero_eV": -0.56}], "structure": {"about": "In Å, from the slab's nearest atom, with z along the outward normal.", "cell_ang": [[12.547, 0.0, 0.0], [-1.763, 12.492, 0.0], [0.0, 0.0, 23.0]], "adsorbate": ["Ge -0.44 -2.20 1.97", "H -0.96 -3.91 1.81", "H -1.64 -1.90 2.90", "H 0.09 -0.49 1.81", "H 0.77 -2.49 2.89"], "nearest_atoms_of_the_slab": ["Ti 0.00 0.00 0.00", "Ti -0.88 -4.40 0.00", "Si -2.06 -1.84 -0.12", "Si 1.18 -2.56 -0.12", "Si -3.68 -3.84 -0.11", "Si 2.80 -0.56 -0.12", "Si -2.80 0.58 -0.08", "Si 1.93 -4.97 -0.08", "Si -0.77 2.50 -0.11", "Si -0.11 -6.90 -0.11", "Si 1.75 2.44 -0.12", "Si -2.62 -6.84 -0.12"]}}, "as_the_other_functionals_relaxed_it": {"rev-vdW-DF2": {"lattice_longer_by_percent": 0.6, "bond_from_its_H_to_Ti_ang": 1.88}, "RPBE": {"lattice_longer_by_percent": 1.3, "binding": "2 of its H are each bonded to 1 Ti of the surface; its Ge is bonded to 2 Ti of the surface.", "bond_from_its_H_to_Ti_ang": 1.9}}, "orbital_levels_from_the_vacuum_eV": {"about": "An empty level within 1.2 eV of the vacuum is left out.", "r²SCAN+rVV10": {"free_adsorbate": {"highest_filled": -8.66}}}, "notes_on_the_results": {"doubts": ["It counts as whole, but has 2 Ge–H bonds stretched by over 18%, and so has gone part of the way to a reaction."]}, "runs_below": "They are those on the slab with its adsorbate, and any that ran out of memory. The references' had like inputs, and are left out with their warnings. The first steps were stopped after six on purpose, which the DFT code can call a failure.", "run_times": ["relaxations with a learned potential, and not DFT (101 atoms): 12 s on one shared H100.", "search for poses with the learned potential PET-MAD-S 1.6.0 and D3 (101 atoms): 827 s on 16 vCPUs (AMD EPYC).", "r²SCAN+rVV10 first steps from several poses in the DFT code, 4 runs (101 atoms): 522 to 1,875 s each on 8 vCPUs (AMD EPYC, Intel Xeon).", "r²SCAN+rVV10 relaxation, 4 runs (101 atoms): 119 to 262 s each on 8 vCPUs (AMD EPYC, Intel Xeon).", "r²SCAN+rVV10 forces at displaced structures, for vibrations, in the DFT code (101 atoms): 3,120 s on 8 vCPUs (AMD EPYC).", "run in the DFT code that needed more memory, 2 runs: 419 to 457 s each on 8 vCPUs (AMD EPYC).", "r²SCAN+rVV10 single point (101 atoms): 866 s on 16 vCPUs (Intel Xeon).", "r²SCAN+rVV10 single point, 2 runs (101 atoms): 501 to 701 s each on 8 vCPUs (Intel Xeon).", "rev-vdW-DF2 relaxation, 2 runs (101 atoms): 104 to 202 s each on 8 vCPUs (AMD EPYC, Intel Xeon).", "rev-vdW-DF2 single point, 2 runs (101 atoms): 88 to 118 s each on 8 vCPUs (AMD EPYC).", "vdW-DF2 relaxation, 2 runs (101 atoms): 272 to 621 s each on 8 vCPUs (AMD EPYC).", "vdW-DF2 single point, 2 runs (101 atoms): 86 to 92 s each on 8 vCPUs (AMD EPYC).", "optB88-vdW relaxation, 2 runs (101 atoms): 408 to 474 s each on 8 vCPUs (AMD EPYC, Intel Xeon).", "optB88-vdW single point, 2 runs (101 atoms): 85 to 113 s each on 8 vCPUs (AMD EPYC).", "RPBE relaxation, 2 runs (101 atoms): 92 to 97 s each on 8 vCPUs (AMD EPYC).", "RPBE single point, 2 runs (101 atoms): 71 to 108 s each on 8 vCPUs (AMD EPYC, Intel Xeon)."]}